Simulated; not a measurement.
{"formula": "KCeVS4", "space_group": "P2_1/m", "property": "electric field gradients and quadrupole couplings", "method": {"name": "r²SCAN+rVV10", "program": "dft", "known_error": "In our tests on 74 crystals, none a known magnet or with a U, 83 quadrupole couplings lay typically 10% from the measured ones, but small ones can be far off, and in four salts with nearly degenerate d orbitals Fe's Mössbauer splittings were mostly 1.6 to 3 times too large."}, "notes": ["The gradients are for atoms at rest. Vzz is the tensor's principal value of largest size. A coupling is the size of eQVzz/h, for the isotope's tabulated quadrupole moment Q (Stone, IAEA, INDC(NDS)-0833, 2021). A site's number counts its element's sites in the structure's order.", "Spin–orbit coupling is left out, which can move the gradients at and beside Ce. In our tests it moved some heavy elements' by next to nothing, and Bi's in Bi₂Se₃ by over half.", "The gradients are those of the magnetic state, whose order, uneven filling of the orbitals or slight distortion can give a site a gradient or an asymmetry that the structure's symmetry forbids. Where it makes a site's atoms differ, the largest is given. An NQR line leaves out the hyperfine field of that order, which would split it.", "The remaining notes are on the crystal's structure and ground state.", "r²SCAN leaves the 4f electron of trivalent Ce at the Fermi level, which can make an insulator a metal. A partly filled 4f shell has several states in r²SCAN, and a calculation can end in one that is up to 0.1 eV per atom above the lowest.", "Without a U, r²SCAN+rVV10 can turn an insulating sulfide or selenide with moments into a metal, as r²SCAN did GaV₄S₈ in our tests, though most such metals had no gap in HSE06 either.", "r²SCAN+rVV10 can give a metal moments that are too large, or that the real one lacks, and can choose the wrong order."], "caution": "Some of these results are doubtful; see the notes after them.", "values": {"sites": {"K": {"Vzz_1e21_V_per_m2": 0.69, "asymmetry": 0.19, "isotope": "39K", "quadrupole_coupling_size_MHz": 1.01, "highest_NQR_line_MHz": 0.509}, "Ce": {"Vzz_1e21_V_per_m2": null}, "V": {"Vzz_1e21_V_per_m2": 3.0, "asymmetry": 0.69, "Vzz_axis": "at 63° to its shortest bond (to S)", "isotope": "51V", "quadrupole_coupling_size_MHz": 3.78, "highest_NQR_line_MHz": 0.768}, "S1": {"Vzz_1e21_V_per_m2": 0.46, "asymmetry": 0.76, "isotope": "33S", "quadrupole_coupling_size_MHz": 0.77, "highest_NQR_line_MHz": 0.42}, "S2": {"Vzz_1e21_V_per_m2": 1.95, "asymmetry": 0.55, "isotope": "33S", "quadrupole_coupling_size_MHz": 3.27, "highest_NQR_line_MHz": 1.71}, "S3": {"Vzz_1e21_V_per_m2": -1.6, "asymmetry": 0.88, "isotope": "33S", "quadrupole_coupling_size_MHz": 2.69, "highest_NQR_line_MHz": 1.51}}}, "structure": {"cell": {"a": 6.697, "b": 6.431, "c": 8.618, "beta": 107.99}, "sites": [["K", "2e", 0.2216, 0.25, 0.4334], ["Ce", "2e", 0.2629, 0.25, 0.946], ["V", "2e", 0.7129, 0.25, 0.81], ["S", "2e", 0.9078, 0.25, 0.0689], ["S", "2e", 0.9167, 0.25, 0.6546], ["S", "4f", 0.4897, 0.5084, 0.7754]], "relaxed_in": "r²SCAN+rVV10", "starting_structure": "a calculated one from the Alexandria database"}, "ground_state": {"method": "r²SCAN+rVV10", "program": "dft", "energy_above_hull_meV_per_atom": 78, "magnetic_order": "ferromagnetic", "kind_of_order_is_decided_in_this_method": false}, "notes_on_the_results": {"notes": ["In 10²¹ V/m², Vzz comes out as +11.8 (asymmetry 0.45) at Ce. That isn't given as a value, since the f shell may be partly filled, and this calculation can't be relied on for which of its orbitals are filled.", "By Löwdin's projections, V's d orbitals hold 3.71 electrons, and dxy + dx²−y² − (dxz + dyz)/2 − dz² is +0.26, with z along the axis of Vzz. These counts move charge from anions to cations, so they compare only between sites with like neighbours, and to about 0.03 electron. A positive imbalance makes Vzz more positive, but uneven p orbitals, which aren't counted, often outweigh it.", "At K, S1, S2 and S3, a coarser mesh of k-points may change the gradient by up to a quarter, or by 0.04 × 10²¹ V/m² where it is small.", "Where the asymmetry is near 1, Vzz's sign and axis say little.", "The remaining notes are on the crystal's structure and ground state.", "The magnetic order is undecided, since the lowest states are too close to rank with confidence."]}, "run_times": {"this_property": ["r²SCAN+rVV10 single point with electric field gradients, 2 runs (14 atoms, spin-polarised): 2.5 min (240 k-points) and 5.1 min (528 k-points) on 16 vCPUs (Intel Xeon).", "r²SCAN+rVV10 single point (14 atoms, 240 k-points, spin-polarised): 2.9 min on 16 vCPUs (Intel Xeon).", "Together these used 2.8 vCPU-hours."]}}